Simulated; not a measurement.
{"material": "amorphous SiO₂/largely crystalline HfO₂ with an oxide layer of Ga, at 10.9×10¹⁴ cations/cm²", "family": "thinner and thicker dipole layers between amorphous silica and largely crystalline hafnia", "design": {"dopant": "Ga", "codopant": null, "share": 50, "cations": 12}, "added_cations_1e14_per_cm2": {"Ga": 10.88}, "method": "Learned potentials made this structure. NEP89 quenched the two films, and PET-MAD relaxed them, and then, with every mass set to 25 u, melted the middle of the stack at 5000 K, held it at 3200 K for 4.5 ps, cooled it to 1400 K in 9 ps and then to 100 K, and relaxed it. r²SCAN at 500 eV (PAW, Γ point, dipole correction) then relaxed it for up to 12 steps, towards 0.12 eV/Å. Atoms tagged 0 stayed where the potentials put them, and those tagged 2 moved as one body. The undoped stacks' and crystalline oxides' values were calculated beforehand in the DFT code, with the same PAW files. A threshold shift is the vacuum step of a blank, which is the same stack with a layer of HfO₂, less this stack's. The blank's layer has as many cations as this one. What HSE06 adds to the blank is taken from a blank with eight. No cell was tested for whether bonds still join the silica to the hafnia.", "check_against_measurements": "At this dose the method failed its check. With La, Al and Y, mean shifts from the blank were 0.37 V off, where predicting no shift gives 0.29, though the three came out in the measured order. From the stack with no layer, which wasn't the check's zero, they were 0.20 V off. The measured values were interpolated or scaled from other doses, and the other elements and quantities are unchecked at this one. No measured shift was compared for Ga.", "limits": "There is no silicon channel, gate metal or fixed charge, and the layer was put at the interface by hand. The potentials have no explicit long-range electrostatics. PET-MAD's energies favour large dipoles more than r²SCAN's do, so it probably exaggerates differences between layers. The slab's free faces can set its gap. The melt's height is fixed by an assumed volume for each oxide, which the added thickness mostly repeats.", "note": "This is one small glass. Its step scatters from glass to glass by 0.6 to 1.2 V, depending on the layer, so only the mean of many is a prediction. A state's shares are as the DFT code divides it among the atoms, and another division would give other shares.", "zero_of_the_shifts": "The blank only adds HfO₂ to HfO₂, which should shift nothing, yet its vacuum step lies 0.41 ± 0.05 V from that of the stack with no layer, for an unknown cause. So the zero of these shifts is unsure by about that much, and those from the blank were mostly more negative than the measured ones.", "threshold_shift_of_all_cells_V": {"mean": 0.132, "standard_error": 0.076, "cells": 128, "mean_from_the_stack_with_no_layer": 0.542}, "r2SCAN": {"vacuum_step_hafnia_less_silica_eV": -2.374, "slab_gap_eV": 3.685, "highest_filled_state_shares": {"Si": 0.03, "O": 0.95, "Hf": 0.0, "Ga": 0.02}, "lowest_empty_state_shares": {"Si": 0.03, "O": 0.57, "Hf": 0.16, "Ga": 0.24}, "threshold_shift_V": 0.716, "largest_force_left_eV_per_angstrom": 0.108, "dopants": {"Ga": {"effective_coordination_number": 4.2, "oxygen_bond_angstrom": 1.873, "share_of_its_oxygens_on_Si": 0.5, "share_of_its_oxygens_on_Hf": 0.53}}, "Si_O_Si_bridges": 38, "oxygens_on_one_Si": 20, "O_O_bonds": 0}, "structure_from_the_learned_potentials": {"cell_angstrom": [10.5, 10.5, 29.0], "elements": "Si O Si Si Si O O O O Si O O Si O O O O O Si O O Si O O Si Si O Si O Si O O O O Si O O Si O Si O O O Si Si O Si Si Si O Si O O O Si O O O O O O O O Si O O O O O Si O O Hf O Hf O O O O O O Hf O O O Hf Hf O Hf O O Hf Hf Hf O O Hf O Hf O O Hf Hf Hf O Hf O O O Hf O O Hf Hf Hf O O O O O O Hf O O Hf O O O O O O O O O O Hf O O Hf Hf O O O O O O O O O Ga Ga Ga Ga O O Ga O O O Ga Ga O Ga O Ga O Ga Ga O Ga O O O O", "tags": "000010011100010000011100110110011101101110000110110000111001101111001000221212122212212122222111211121122122221122122121122111222221111112111111111111111111111111111111111111", "positions_angstrom": [[8.664, 9.329, 6.033], [10.185, 8.838, 5.972], [7.684, 6.596, 5.886], [7.259, 2.282, 8.312], [8.004, 8.51, 11.497], [2.057, 10.131, 5.954], [5.978, 1.662, 7.518], [2.61, 4.957, 11.14], [3.722, 9.417, 12.974], [2.782, 2.354, 8.889], [9.453, 3.037, 5.039], [3.985, 9.291, 7.429], [4.941, 5.082, 6.059], [9.107, 7.822, 12.537], [10.035, 4.465, 7.288], [1.264, 8.725, 8.018], [8.048, 9.364, 7.553], [1.68, 3.224, 8.085], [7.469, 8.053, 8.353], [4.554, 4.927, 12.874], [3.452, 7.401, 9.175], [6.702, 1.062, 15.476], [6.226, 5.941, 5.543], [8.746, 0.332, 5.423], [5.225, 4.381, 9.008], [4.048, 5.612, 11.521], [8.416, 2.32, 7.197], [8.81, 0.967, 10.755], [4.112, 3.214, 9.164], [5.539, 1.998, 5.972], [4.389, 0.881, 5.702], [0.171, 4.934, 12.204], [1.152, 7.139, 10.987], [7.838, 1.381, 9.529], [3.386, 0.126, 6.743], [2.238, 1.778, 10.286], [0.408, 5.012, 9.672], [2.026, 5.938, 5.907], [8.774, 2.144, 11.856], [4.889, 4.942, 14.455], [6.711, 3.704, 8.904], [6.88, 1.986, 5.05], [7.811, 8.13, 5.285], [4.512, 8.522, 8.73], [0.859, 4.606, 8.202], [10.353, 0.704, 10.3], [1.336, 0.634, 10.971], [1.22, 8.806, 6.396], [1.098, 5.5, 11.026], [5.116, 5.326, 10.334], [9.922, 4.499, 5.659], [8.8, 5.603, 5.264], [1.813, 5.718, 7.508], [5.887, 7.891, 8.212], [0.137, 4.616, 13.784], [7.322, 2.302, 14.6], [3.775, 7.212, 11.85], [4.932, 5.23, 7.663], [3.539, 5.602, 5.441], [1.897, 9.564, 10.776], [1.424, 0.879, 12.534], [0.9, 5.006, 5.143], [4.837, 9.444, 10.046], [10.09, 7.734, 13.833], [8.014, 8.017, 9.917], [6.588, 8.228, 12.203], [4.967, 3.49, 5.748], [1.839, 7.519, 5.654], [1.288, 3.573, 14.182], [8.409, 1.913, 5.626], [7.998, 6.759, 7.501], [3.024, 1.074, 7.987], [6.107, 5.365, 22.435], [7.219, 3.615, 22.144], [4.559, 0.191, 19.811], [9.94, 0.112, 21.947], [0.25, 7.085, 18.034], [7.55, 1.866, 23.958], [3.448, 0.567, 17.867], [4.741, 1.862, 23.91], [9.939, 3.608, 21.943], [3.443, 0.112, 23.534], [1.127, 10.461, 18.727], [1.971, 0.111, 22.142], [7.221, 0.117, 22.145], [2.395, 9.199, 17.713], [0.856, 1.862, 22.424], [5.994, 3.696, 18.429], [0.857, 8.862, 22.426], [2.299, 8.863, 23.956], [2.298, 1.865, 23.95], [8.695, 3.612, 23.532], [0.857, 5.361, 22.425], [1.812, 1.848, 18.71], [6.199, 0.134, 18.6], [8.981, 9.906, 18.018], [6.108, 8.866, 22.433], [0.495, 4.99, 16.648], [9.78, 7.207, 19.901], [5.86, 5.504, 20.216], [4.691, 0.115, 21.951], [4.45, 7.098, 19.764], [1.583, 5.5, 18.451], [8.694, 0.114, 23.534], [7.552, 5.363, 23.961], [4.082, 2.124, 16.343], [9.993, 1.863, 23.903], [4.742, 5.364, 23.909], [1.969, 7.112, 22.143], [6.105, 1.865, 22.434], [8.311, 3.364, 17.137], [8.217, 5.769, 16.542], [3.444, 7.111, 23.535], [3.441, 3.612, 23.534], [9.902, 10.483, 19.828], [9.938, 7.111, 21.943], [4.741, 8.862, 23.906], [5.834, 8.728, 20.294], [2.298, 5.362, 23.955], [3.85, 8.946, 16.162], [5.838, 1.945, 20.284], [8.697, 7.112, 23.534], [7.551, 8.868, 23.96], [0.5, 1.777, 20.359], [4.519, 3.639, 19.815], [3.317, 1.901, 20.099], [4.69, 7.112, 21.95], [9.993, 5.36, 23.9], [4.69, 3.612, 21.951], [1.97, 3.614, 22.138], [9.993, 8.857, 23.902], [5.26, 0.641, 14.869], [0.506, 8.75, 20.345], [3.46, 8.953, 19.569], [2.947, 7.07, 17.862], [9.861, 10.365, 16.215], [0.727, 5.743, 20.239], [7.219, 7.116, 22.15], [7.251, 8.911, 18.8], [7.332, 5.271, 18.39], [3.322, 5.308, 19.679], [8.731, 4.834, 19.656], [5.637, 7.195, 17.996], [0.586, 3.613, 18.759], [6.465, 5.034, 14.666], [8.292, 10.105, 11.473], [1.074, 9.421, 16.304], [10.426, 6.156, 14.379], [8.599, 1.808, 19.475], [4.385, 7.213, 16.587], [10.168, 3.38, 17.061], [1.339, 1.728, 14.104], [8.851, 2.095, 13.611], [7.822, 10.47, 15.694], [3.181, 3.239, 17.826], [9.872, 6.589, 16.392], [8.121, 7.114, 18.715], [6.094, 1.832, 16.806], [4.173, 6.226, 15.147], [9.651, 3.273, 20.065], [7.789, 4.175, 15.464], [9.239, 3.882, 14.243], [1.826, 8.096, 9.518], [2.742, 1.073, 15.127], [4.959, 8.72, 11.693], [10.096, 1.083, 14.511], [6.944, 1.96, 18.6], [3.798, 10.042, 14.668], [9.512, 8.204, 15.31], [2.234, 8.407, 12.272], [4.318, 3.584, 15.134], [8.496, 9.011, 20.317], [0.325, 1.678, 16.983], [1.011, 8.416, 13.563]]}, "structure_after_r2SCAN": {"cell_angstrom": [10.5, 10.5, 29.0], "elements": "Si O Si Si Si O O O O Si O O Si O O O O O Si O O Si O O Si Si O Si O Si O O O O Si O O Si O Si O O O Si Si O Si Si Si O Si O O O Si O O O O O O O O Si O O O O O Si O O Hf O Hf O O O O O O Hf O O O Hf Hf O Hf O O Hf Hf Hf O O Hf O Hf O O Hf Hf Hf O Hf O O O Hf O O Hf Hf Hf O O O O O O Hf O O Hf O O O O O O O O O O Hf O O Hf Hf O O O O O O O O O Ga Ga Ga Ga O O Ga O O O Ga Ga O Ga O Ga O Ga Ga O Ga O O O O", "tags": "000010011100010000011100110110011101101110000110110000111001101111001000221212122212212122222111211121122122221122122121122111222221111112111111111111111111111111111111111111", "positions_angstrom": [[8.664, 9.329, 6.033], [10.185, 8.838, 5.972], [7.684, 6.596, 5.886], [7.259, 2.282, 8.312], [7.943, 8.571, 11.477], [2.057, 10.131, 5.954], [5.978, 1.662, 7.518], [2.546, 4.986, 11.086], [3.634, 9.443, 12.949], [2.78, 2.352, 8.889], [9.453, 3.037, 5.039], [3.985, 9.291, 7.429], [4.941, 5.082, 6.059], [9.061, 7.866, 12.472], [10.035, 4.465, 7.288], [1.264, 8.725, 8.018], [8.048, 9.364, 7.553], [1.68, 3.224, 8.085], [7.469, 8.053, 8.353], [4.428, 4.924, 12.844], [3.456, 7.398, 9.185], [6.481, 1.193, 15.394], [6.226, 5.941, 5.543], [8.746, 0.332, 5.423], [5.219, 4.378, 9.005], [3.985, 5.631, 11.476], [8.416, 2.32, 7.197], [8.786, 0.999, 10.738], [4.11, 3.21, 9.171], [5.539, 1.998, 5.972], [4.389, 0.881, 5.702], [0.102, 5.011, 12.18], [1.115, 7.173, 10.966], [7.805, 1.356, 9.512], [3.386, 0.126, 6.743], [2.224, 1.786, 10.291], [0.356, 5.022, 9.654], [2.026, 5.938, 5.907], [8.747, 2.221, 11.79], [4.652, 5.035, 14.434], [6.707, 3.702, 8.914], [6.88, 1.986, 5.05], [7.811, 8.13, 5.285], [4.512, 8.522, 8.73], [0.859, 4.606, 8.202], [10.322, 0.731, 10.272], [1.297, 0.652, 10.956], [1.22, 8.806, 6.396], [1.039, 5.54, 10.995], [5.089, 5.326, 10.332], [9.922, 4.499, 5.659], [8.8, 5.603, 5.264], [1.813, 5.718, 7.508], [5.887, 7.891, 8.212], [-0.041, 4.707, 13.746], [7.096, 2.421, 14.494], [3.727, 7.226, 11.841], [4.932, 5.23, 7.663], [3.539, 5.602, 5.441], [1.859, 9.589, 10.77], [1.331, 0.896, 12.527], [0.9, 5.006, 5.143], [4.806, 9.459, 10.04], [9.998, 7.818, 13.787], [7.981, 8.05, 9.918], [6.534, 8.307, 12.203], [4.967, 3.49, 5.748], [1.839, 7.519, 5.654], [1.064, 3.638, 14.203], [8.409, 1.913, 5.626], [7.998, 6.759, 7.501], [3.024, 1.074, 7.987], [5.794, 5.494, 22.356], [6.906, 3.744, 22.066], [4.273, 0.3, 19.735], [9.627, 0.241, 21.868], [-0.005, 7.228, 17.974], [7.236, 1.995, 23.88], [3.203, 0.674, 17.823], [4.428, 1.991, 23.832], [9.626, 3.737, 21.864], [3.13, 0.241, 23.455], [0.878, 10.58, 18.672], [1.658, 0.24, 22.063], [6.907, 0.246, 22.066], [2.14, 9.308, 17.645], [0.542, 1.991, 22.345], [5.749, 3.821, 18.365], [0.544, 8.991, 22.348], [1.986, 8.992, 23.878], [1.985, 1.994, 23.871], [8.382, 3.741, 23.453], [0.544, 5.49, 22.346], [1.551, 1.963, 18.657], [5.925, 0.267, 18.538], [8.73, 10.024, 17.939], [5.795, 8.995, 22.354], [0.281, 5.112, 16.602], [9.497, 7.335, 19.824], [5.57, 5.625, 20.145], [4.378, 0.244, 21.872], [4.182, 7.208, 19.679], [1.317, 5.63, 18.407], [8.381, 0.243, 23.455], [7.238, 5.492, 23.882], [3.859, 2.208, 16.299], [9.68, 1.992, 23.824], [4.428, 5.493, 23.831], [1.656, 7.241, 22.064], [5.792, 1.994, 22.355], [8.093, 3.496, 17.031], [8.025, 5.912, 16.473], [3.13, 7.24, 23.456], [3.128, 3.741, 23.455], [9.631, 10.608, 19.74], [9.625, 7.24, 21.864], [4.428, 8.991, 23.828], [5.553, 8.851, 20.209], [1.985, 5.491, 23.877], [3.614, 9.065, 16.107], [5.552, 2.075, 20.206], [8.384, 7.242, 23.456], [7.238, 8.998, 23.882], [0.205, 1.905, 20.28], [4.233, 3.76, 19.725], [3.035, 2.011, 20.059], [4.377, 7.242, 21.871], [9.68, 5.489, 23.821], [4.377, 3.741, 21.872], [1.657, 3.743, 22.06], [9.68, 8.986, 23.824], [5.034, 0.755, 14.823], [0.219, 8.875, 20.272], [3.179, 9.06, 19.508], [2.686, 7.185, 17.78], [9.626, 10.487, 16.135], [0.437, 5.867, 20.175], [6.906, 7.245, 22.071], [6.985, 9.044, 18.725], [7.08, 5.396, 18.278], [3.038, 5.434, 19.617], [8.469, 4.958, 19.553], [5.364, 7.272, 17.903], [0.337, 3.735, 18.701], [6.209, 5.185, 14.741], [8.257, 10.161, 11.485], [0.846, 9.568, 16.234], [10.264, 6.24, 14.346], [8.32, 1.937, 19.393], [4.112, 7.319, 16.492], [9.943, 3.506, 16.986], [1.135, 1.805, 14.047], [8.641, 2.207, 13.54], [7.592, 10.592, 15.616], [2.966, 3.335, 17.803], [9.669, 6.713, 16.319], [7.824, 7.237, 18.672], [5.884, 1.963, 16.728], [3.884, 6.33, 15.049], [9.373, 3.401, 19.977], [7.591, 4.304, 15.383], [9.018, 4.013, 14.14], [1.84, 8.117, 9.51], [2.528, 1.169, 15.091], [4.891, 8.746, 11.691], [9.884, 1.19, 14.445], [6.664, 2.085, 18.544], [3.576, 10.153, 14.604], [9.35, 8.322, 15.22], [2.168, 8.412, 12.251], [4.07, 3.697, 15.133], [8.212, 9.16, 20.238], [0.079, 1.797, 16.932], [0.952, 8.437, 13.555]]}, "run_times": ["melt and quench of 2 cells with the learned potential PET-MAD, 64 runs (174 atoms): 2,351 to 6,699 s each on 4 vCPUs (AMD EPYC, Intel Xeon).", "r²SCAN relaxation, 128 runs (174 atoms): 99 to 1,350 s each on 16 vCPUs (AMD EPYC, Intel Xeon).", "HSE06 single point, 4 runs (174 atoms): 418 to 975 s each on 16 vCPUs (AMD EPYC, Intel Xeon)."]}